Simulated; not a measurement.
{"formula": "Tc3Se4I", "space_group": "P2_1/c", "property": "point defect", "of": {"defect": "Se vacancy", "site": ["Se", "4e", 0.2996, 0.6029, 0.2634]}, "method": {"name": "HSE06 supercell at one k-point, with the atoms held where r²SCAN+rVV10 left them after a search in PBEsol, and corrected for its size", "program": "VASP 6.6.1, with our DFT code for the band gap and the permittivities, and pydefect 0.10.1 for the correction", "known_error": "Seven anion vacancies' levels were 0.5 eV from measured ones on average."}, "notes": ["Charges from +2 to −2 were calculated, in a supercell of 64 atoms whose images lie 11.3 Å apart. There, at one mean-value k-point, away from Γ, VASP relaxed twelve defect structures with PBEsol, and then, with r²SCAN+rVV10, the best at each charge that the defect held. A relaxation stops, often at its first step in the second functional, once it is predicted to gain under 4 meV more in the first or 8 meV in the second, and that gain is counted. One that runs out of steps may have up to 50 meV left. The size correction (after Kumagai and Oba) uses a static permittivity of 8.2 to 11.9 by axis. Of three sites it is on the one that is lowest at a charge of 0, by 0.02 and 0.49 eV in PBEsol. Its other charges were started only there, and on another site its levels may differ. Of the four sites that Se has, only three were calculated.", "The remaining notes are on the crystal's structure and ground state.", "With spin–orbit coupling a gap in r²SCAN+rVV10 is usually too narrow, so it needn't be nearer the real one than the gap without."], "caution": "The crystal's structure or ground state is in some doubt; see the notes after the results.", "structure": {"cell": {"a": 6.585, "b": 12.039, "c": 11.313, "beta": 115.6}, "sites": [["Tc", "4e", 0.0355, 0.1422, 0.4492], ["Tc", "4e", 0.0412, 0.0564, 0.6606], ["Tc", "4e", 0.3027, 0.5227, 0.0614], ["Se", "4e", 0.2215, 0.7102, 0.9584], ["Se", "4e", 0.2679, 0.0662, 0.3412], ["Se", "4e", 0.2996, 0.6029, 0.2634], ["Se", "4e", 0.3679, 0.1637, 0.6675], ["I", "4e", 0.112, 0.1335, 0.9084]], "relaxed_in": "r²SCAN+rVV10", "starting_structure": "a calculated one from the Materials Project"}, "values": {"host_band_gap_eV": 1.45, "stable_charges": [1, 0], "transition_levels": [{"charges": "+1/0", "above_valence_band_eV": 0.33, "below_conduction_band_eV": 1.12}]}, "ground_state": {"method": "r²SCAN+rVV10", "program": "our DFT code", "energy_above_hull_meV_per_atom": 0, "magnetic_order": "none"}, "notes_on_the_results": {"notes": ["VASP then ran HSE06 on three of the defect's structures and on the perfect cell, with the atoms held. Those are the states that were stable in r²SCAN or might become so, and the hybrid hasn't tested any other charge. The valence-band top is the perfect cell's highest level, moved by r²SCAN's step from its k-point to the true top, and the gap of 1.4 eV is HSE06's by our DFT code. These values leave out spin–orbit coupling, which narrows the ground state's gap by 0.17 eV.", "As the Fermi level rises through the gap, the defect's charge goes from +1 to 0. (+1/0) lies 0.33 eV above the valence-band top and 1.12 eV below the conduction-band bottom. No negative state was found to be stable in the gap.", "Counting from the valence-band top, the study from r²SCAN+rVV10's energies, in the same gap, has (+1/0) at 0.29 eV.", "At a charge of 0, its 3 nearest Tc (at first 2.50 Å away) move by under 0.05 Å on average. At a charge of +1, with one unpaired electron and 49% of the atoms' spin on three Tc, its 3 nearest Tc (at first 2.50 Å away) move about 0.05 Å outwards.", "The remaining notes are on the crystal's structure and ground state.", "The ground state's band edges weren't searched for again with spin–orbit coupling, so its gap with that may be too wide.", "At its size, the gap in r²SCAN+rVV10 is typically 20 to 40% too narrow, by our tests, and can be under half the real one."]}, "run_times": {"this_property": ["Our DFT code, r²SCAN single point (32 atoms, 12 k-points): 40 s on 4 vCPUs (Intel Xeon).", "Our DFT code, r²SCAN single point (32 atoms, 63 k-points): 25 s on 16 vCPUs (AMD EPYC).", "Our DFT code, r²SCAN single point with band energies, 3 runs (32 atoms): from 15 s (12 k-points, bands at 11 k-points) to 35 s (12 k-points, bands at 48 k-points) on 16 vCPUs, summing to 71 s.", "Our DFT code, HSE06 single point with band energies (32 atoms, 12 k-points, bands at 1 k-point): 7.4 min on 32 vCPUs (Intel Xeon).", "Our DFT code, r²SCAN DFPT Γ-point phonons, permittivity and Born charges with their ground state (32 atoms, 36 k-points, further k-points of its own for the field's response): 15 min on 16 vCPUs (Intel Xeon).", "pydefect, finite-size charge corrections, 12 runs: 2 to 3 s each on 4 vCPUs, summing to 25 s.", "Its runs, timed or not, include those on the perfect crystal, and the semilocal search for the defect's structures."]}}